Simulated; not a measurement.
{"formula": "NiBi3", "space_group": "Pnma", "property": "electric field gradients and quadrupole couplings", "method": {"name": "r²SCAN+rVV10", "program": "our DFT code", "known_error": "In our tests on 74 crystals, 83 quadrupole couplings of various elements lay typically 10% from the measured ones, and within 25% four times in five, though small ones can be far off."}, "notes": ["The gradients are for atoms at rest. Vzz is the tensor's principal value of largest size. A coupling is the size of eQVzz/h, for the isotope's tabulated quadrupole moment Q (Stone, IAEA, INDC(NDS)-0833, 2021, and for Bi arXiv:2503.19488). A site's number counts its element's sites in the structure's order. The gradients are calculated with harder PAW data than usual, which can change the gradients at elements other than Bi by about a tenth.", "Spin–orbit coupling is left out, which can move the gradients at and beside Bi. In our tests it moved some heavy elements' by next to nothing, and Bi's in Bi₂Se₃ by over half.", "The gradient at Ni is less sure than the known error says. In our repeats of gradients over 0.3 × 10²¹ V/m² that passed our other checks, our DFT code's and VASP's sizes differed by over a quarter at 17 of 48 sites of Ni and 12 of 44 of Ir, against 4% of all others."], "caution": "Some of these results are doubtful; see the notes after them.", "structure": {"cell": {"a": 8.84, "b": 4.139, "c": 11.42}, "sites": [["Ni", "4c", 0.0901, 0.25, 0.0176], ["Bi", "4c", 0.3061, 0.25, 0.3873], ["Bi", "4c", 0.3828, 0.25, 0.083], ["Bi", "4c", 0.4044, 0.25, 0.6736]], "relaxed_in": "r²SCAN+rVV10", "starting_structure": "a calculated one from the Materials Project"}, "values": {"sites": {"Ni": {"Vzz_1e21_V_per_m2": -1.47, "asymmetry": 0.67, "isotope": "61Ni", "quadrupole_coupling_size_MHz": 5.76, "highest_NQR_line_MHz": 3.08}, "Bi1": {"Vzz_1e21_V_per_m2": 37.0, "asymmetry": 0.4, "Vzz_axis": "at 73° to its shortest bond (to Ni)", "isotope": "209Bi", "quadrupole_coupling_size_MHz": 377, "highest_NQR_line_MHz": 62.1}, "Bi2": {"Vzz_1e21_V_per_m2": -14.4, "asymmetry": 0.15, "Vzz_axis": "at 36° to its shortest bond (to Ni)", "isotope": "209Bi", "quadrupole_coupling_size_MHz": 147, "highest_NQR_line_MHz": 24.5}, "Bi3": {"Vzz_1e21_V_per_m2": 27.2, "asymmetry": 0.83, "Vzz_axis": "at 76° to its shortest bond (to Ni)", "isotope": "209Bi", "quadrupole_coupling_size_MHz": 277, "highest_NQR_line_MHz": 43.6}}}, "ground_state": {"method": "r²SCAN+rVV10", "program": "our DFT code", "energy_above_hull_meV_per_atom": 13, "magnetic_order": "none"}, "notes_on_the_results": {"notes": ["By Löwdin's projections, Bi1's p orbital along the axis of Vzz holds 0.94 electrons, and the two across it 1.09 each on average; Bi2's p orbital along the axis of Vzz holds 1.10 electrons, and the two across it 1.03 each on average; Bi3's p orbital along the axis of Vzz holds 0.98 electrons, and the two across it 1.09 each on average. These counts move charge from anions to cations, so they compare only between sites with like neighbours, and to about 0.03 electron. In our tests an imbalance of under 0.2 electron followed the gradient poorly.", "At Ni, a coarser mesh of k-points may change the gradient by up to a quarter, or by 0.04 × 10²¹ V/m² where it is small.", "Where the asymmetry is near 1, Vzz's sign and axis say little."]}, "run_times": {"this_property": ["Our DFT code, r²SCAN+rVV10 single point with electric field gradients, 2 runs (16 atoms, 800 eV cutoff): 81 s (216 k-points) and 90 s (440 k-points) on 16 vCPUs (AMD EPYC).", "Our DFT code, r²SCAN+rVV10 single point (16 atoms, 216 k-points): 28 s on 16 vCPUs (AMD EPYC).", "Together these used 53 vCPU-minutes."]}}